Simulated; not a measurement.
{"formula": "Ba2Ga3Al6", "space_group": "P-62m", "property": "electric field gradients and quadrupole couplings", "method": {"name": "r²SCAN", "program": "dft", "known_error": "In our tests on 74 crystals, 83 quadrupole couplings of various elements lay typically 10% from the measured ones, and within 25% four times in five, though small ones can be far off."}, "notes": ["The gradients are for atoms at rest. Vzz is the tensor's principal value of largest size. A coupling is the size of eQVzz/h, for the isotope's tabulated quadrupole moment Q (Stone, IAEA, INDC(NDS)-0833, 2021). A site's number counts its element's sites in the structure's order."], "caution": "Some of these results are doubtful; see the notes after them.", "values": {"sites": {"Ba": {"Vzz_1e21_V_per_m2": 0.33, "asymmetry": 0.0, "isotope": "137Ba", "quadrupole_coupling_size_MHz": 1.9, "highest_NQR_line_MHz": 0.949}, "Ga": {"Vzz_1e21_V_per_m2": -1.1, "asymmetry": 0.56, "isotope": "69Ga", "quadrupole_coupling_size_MHz": 4.55, "highest_NQR_line_MHz": 2.39}, "Al1": {"Vzz_1e21_V_per_m2": -1.87, "asymmetry": 0.28, "Vzz_axis": "at right angles to c", "isotope": "27Al", "quadrupole_coupling_size_MHz": 6.61, "highest_NQR_line_MHz": 1.95}, "Al2": {"Vzz_1e21_V_per_m2": -1.81, "asymmetry": 0.03, "Vzz_axis": "at right angles to c", "isotope": "27Al", "quadrupole_coupling_size_MHz": 6.43, "highest_NQR_line_MHz": 1.93}}}, "structure": {"cell": {"a": 8.043, "c": 4.412}, "sites": [["Ba", "2c", "1/3", "2/3", 0], ["Ga", "3g", 0.3624, 0, 0.5], ["Al", "3f", 0.1877, 0, 0], ["Al", "3g", 0.7071, 0, 0.5]], "relaxed_in": "r²SCAN", "starting_structure": "a calculated one from the Alexandria database"}, "ground_state": {"method": "r²SCAN", "program": "dft", "energy_above_hull_meV_per_atom": 56, "magnetic_order": "none"}, "notes_on_the_results": {"notes": ["By Löwdin's projections, Al1's p orbital along the axis of Vzz holds 0.73 electrons, and the two across it 0.67 each on average; Al2's p orbital along the axis of Vzz holds 0.68 electrons, and the two across it 0.61 each on average. These counts move charge from anions to cations, so they compare only between sites with like neighbours, and to about 0.03 electron. In our tests an imbalance of under 0.2 electron followed the gradient poorly.", "At Ba and Ga, a coarser mesh of k-points may change the gradient by up to a quarter, or by 0.04 × 10²¹ V/m² where it is small."]}, "run_times": {"this_property": ["r²SCAN single point with electric field gradients (11 atoms, 960 k-points): 14 s on 16 vCPUs (Intel Xeon).", "r²SCAN single point with electric field gradients (11 atoms, 396 k-points): 17 s on 4 vCPUs (AMD EPYC).", "r²SCAN single point (11 atoms, 396 k-points): 23 s on 4 vCPUs (AMD EPYC).", "Together these used 6.4 vCPU-minutes."]}}